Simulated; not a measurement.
{"formula": "C4H12N4O7Zn", "space_group": "P-1", "property": "relaxed structure and formation energy", "method": {"name": "r²SCAN+rVV10", "program": "dft", "known_error": "On molecular and organic crystals with hydrogen in our tests, none with a Hubbard U, it put 14 formation energies 0.1 eV per atom below their measured enthalpies, and made volumes 5% too small, on average. Its competing phases and elements may have used any of our builds. Put on one zero, their energies agreed within 0.13 meV per atom in nine of ten, but about one magnetic run in fifty ended in another state."}, "notes": ["The hull is built from a list of measured and predicted phases of these elements, in the same method. Most of those were relaxed by a learned potential and then loosely by DFT, which in a few left the potential's cell as it was.", "The formation energy leaves out zero-point energy, which matters with so much hydrogen, and in our tests those of compounds rich in N–H bonds lay 0.06 to 0.19 eV per atom below their measured enthalpies.", "The cohesive energy is relative to free atoms, and not to free molecules.", "An organic compound can lie far above the hull and still keep, since its bonds change only over high barriers.", "The groups are judged by their atoms' distances, and leave out bonds to metals.", "A label such as C1 counts that element's sites, in the structure's order.", "The formation energy is relative to hcp Zn, graphite, O₂ molecules, N₂ molecules and H₂ molecules.", "Our list of phases has no other structure of this formula, so none was compared.", "In a crystal of molecules, the gap in r²SCAN+rVV10 was typically 35 to 45% narrower than by G₀W₀ in our tests."], "structure": {"cell": {"a": 7.812, "b": 7.859, "c": 9.401, "alpha": 105.22, "beta": 101.84, "gamma": 115.42}, "sites": [["Zn", "2i", 0.0954, 0.2417, 0.3764], ["C", "2i", 0.0366, 0.3, 0.0623], ["C", "2i", 0.2577, 0.4243, 0.1687], ["C", "2i", 0.269, 0.9556, 0.9298], ["C", "2i", 0.3226, 0.0708, 0.8254], ["O", "2i", 0.0557, 0.8678, 0.8928], ["O", "2i", 0.1027, 0.4902, 0.6354], ["O", "2i", 0.1373, -0.0068, 0.3387], ["O", "2i", 0.2671, 0.3277, 0.6138], ["O", "2i", 0.2977, 0.5076, 0.8473], ["O", "2i", 0.3387, 0.8727, 0.3274], ["O", "2i", 0.4437, 0.1855, 0.3472], ["N", "2i", 0.201, 0.9281, 0.6573], ["N", "2i", 0.2222, 0.4452, 0.7026], ["N", "2i", 0.2725, 0.4833, 0.3358], ["N", "2i", 0.3107, 0.0177, 0.338], ["H", "2i", 0.0202, 0.2441, 0.9379], ["H", "2i", 0.0368, 0.6085, 0.9197], ["H", "2i", 0.2143, 1.0113, 0.5893], ["H", "2i", 0.2289, 0.5893, 0.3609], ["H", "2i", 0.2607, 0.8386, 0.6232], ["H", "2i", 0.2877, 0.1934, 0.8502], ["H", "2i", 0.3041, 0.8324, 0.9056], ["H", "2i", 0.3377, 0.5587, 0.1437], ["H", "2i", 0.3304, 0.3334, 0.1494], ["H", "2i", 0.3526, 0.0595, 0.0551], ["H", "2i", 0.4213, 0.5564, 0.407], ["H", "2i", 0.4849, 0.1397, 0.8471]], "relaxed_in": "r²SCAN+rVV10", "before_relaxation": {"source": "a measured one from the Crystallography Open Database", "space_group": "P-1", "cell": {"a": 8.031, "b": 8.034, "c": 9.55, "alpha": 103.97, "beta": 101.9, "gamma": 115.88}, "sites": [["Zn", "2i", 0.1071, 0.2463, 0.3763], ["C", "2i", 0.0347, 0.3083, 0.0668], ["C", "2i", 0.2451, 0.4362, 0.1657], ["C", "2i", 0.2552, 0.9521, 0.9227], ["C", "2i", 0.3016, 0.0571, 0.8158], ["O", "2i", 0.0459, 0.8573, 0.8863], ["O", "2i", 0.1094, 0.4873, 0.6285], ["O", "2i", 0.1435, 0.0019, 0.3413], ["O", "2i", 0.2711, 0.333, 0.6081], ["O", "2i", 0.3036, 0.507, 0.8329], ["O", "2i", 0.3395, 0.8919, 0.323], ["O", "2i", 0.4375, 0.1943, 0.3458], ["N", "2i", 0.1839, 0.9167, 0.6553], ["N", "2i", 0.2273, 0.4449, 0.6934], ["N", "2i", 0.266, 0.4873, 0.3291], ["N", "2i", 0.3109, 0.0303, 0.3367], ["H", "2i", 0.0209, 0.2623, 0.9591], ["H", "2i", 0.0339, 0.6184, 0.9203], ["H", "2i", 0.1975, 0.9851, 0.5923], ["H", "2i", 0.2262, 0.5754, 0.3551], ["H", "2i", 0.2298, 0.834, 0.6301], ["H", "2i", 0.2724, 0.1638, 0.8369], ["H", "2i", 0.2956, 0.8536, 0.9093], ["H", "2i", 0.3031, 0.5575, 0.1449], ["H", "2i", 0.3153, 0.367, 0.1428], ["H", "2i", 0.3244, 0.0464, 0.0289], ["H", "2i", 0.3947, 0.5466, 0.3874], ["H", "2i", 0.4415, 0.116, 0.8317]]}}, "values": {"formation_energy_eV_per_atom": -0.43, "energy_above_hull_meV_per_atom": 434, "cohesive_energy_eV_per_atom": 3.99, "band_gap_eV": 3.77, "gap_is_direct": false, "least_direct_gap_eV": 3.84, "density_g_per_cm3": 2.08, "volume_Å3_per_atom": 8.36, "magnetic_order": "none", "covalent_groups_of_non_metals_per_formula_unit": {"C4H12N2O": 1, "NO3": 2}, "dimensions_of_bonding": 0, "is_polar": false, "nearest_neighbours_Å": {"N–H": 1.02, "C–H": 1.09, "O–N": 1.23, "C–O": 1.42, "Zn–N": 2.0}, "neighbours": {"Zn": "2 N at 2.00 and 2.02 Å and 4 O (3 at 2.07 to 2.30 and 1 at 2.66 Å) [1 more O at 2.99 Å]", "C1 and C3": "2 H at 1.09 to 1.10 Å (109 to 110° apart), 1 O at 1.42 to 1.43 Å and 1 C at 1.51 Å (O–C–C 106 to 107°)", "C2 and C4": "2 H at 1.09 Å (108° apart), 1 N at 1.48 Å and 1 C at 1.51 Å (N–C–C 109°)", "O1": "2 C at 1.42 and 1.43 Å (115° apart) and 1 Zn at 2.30 Å", "O2": "1 N at 1.25 Å and 1 Zn at 2.66 Å (N–O–Zn 82°)", "O3 and O4": "1 N at 1.29 Å and 1 Zn at 2.07 to 2.11 Å (N–O–Zn 108 to 119°)", "O5, O6 and O7": "1 N at 1.23 to 1.25 Å", "N1 and N3": "2 H at 1.02 Å (106 to 107° apart), 1 C at 1.48 Å and 1 Zn at 2.00 to 2.02 Å (C–N–Zn 111 to 112°)", "N2 and N4": "3 O at 1.23 to 1.29 Å", "H1, H2, H6, H7, H8, H9, H10 and H12": "1 C at 1.09 to 1.10 Å", "H3, H5 and H11": "1 N at 1.02 Å, facing 1 O at 2.26 to 2.36 Å (N–H···O 139 to 147°)", "H4": "1 N at 1.02 Å, facing 1 O at 2.15 Å (N–H···O 129°)"}, "shortest_distances_of_other_pairs_Å": {"Zn–C": 2.9}, "lowest_mixture_of_other_formulas": [{"formula": "NH4CH2O2N", "space_group": "Ibam", "share_of_atoms": 0.786, "formation_energy_eV_per_atom": -0.731, "structure_is_from": "the Materials Project"}, {"formula": "ZnCO3", "space_group": "R-3c", "share_of_atoms": 0.179, "formation_energy_eV_per_atom": -1.623, "structure_is_from": "the Materials Project"}, {"formula": "C", "share_of_atoms": 0.036}], "energy_above_that_mixture_meV_per_atom": 434}, "measured": ["Measured at an unlisted temperature: a = 8.031 Å, b = 8.034 Å, c = 9.550 Å, α = 103.97°, β = 101.90° and γ = 115.88° (Jia et al., Acta Crystallographica E, 2011; COD 2230535). The relaxed volume is 6.8% smaller. In the measured cell, the relaxed fractional coordinates put every atom but H within 0.17 Å of its measured place, and every H within 0.36 Å. A measured place of H is often rough, above all where it was found with X-rays, which hardly see H and put it too near the atom that it is bonded to.", "Measured: volume 8.97 Å³/atom (296 K, diffraction)."], "notes_on_the_results": {"notes": ["DFT reaches this structure both by itself and after a learned potential has taken the relaxation's first steps. No distortion of lower symmetry was looked for, except any that an order of spins or orbitals brings, so the crystal may be unstable against one.", "Its volume ends 7% smaller than in the measured structure from which it began. The calculation leaves out thermal and zero-point expansion.", "Through its 4 O, Zn shares an edge with 1 N, and a corner with 1 N. Through its 3 O, N2 shares an edge with 1 Zn. Through its 3 O, N4 shares a corner with 1 Zn. That count leaves out C.", "The strongest bonds, judged by their lengths, form separate ZnC₄O₇N₄H₁₂ groups, and the shortest contact between those is H–H at 2.14 Å. Between atoms other than H it is O–O at 2.80 Å.", "The relaxed crystal is itself among the listed phases, and the Materials Project or the COD lists a sample in its space group.", "No moments survive from a start with parallel spins.", "The band gap is indirect, from the zone-boundary point k = (0.5, −0.5, 0.5) to the zone-boundary point k = (0, 0.5, −0.5). The least direct gap lies at a point near k = (0.29, 0.43, −0.4). Here k is in the reciprocal axes of the conventional cell."]}, "run_times": {"relaxation_and_ground_state": ["The learned potential PET-MAD, first guess at the structure, which DFT may not use (56 atoms): 38 s on 4 vCPUs (AMD EPYC).", "r²SCAN+rVV10 single point, 2 runs (56 atoms, 18 k-points, spin-polarised): 8 to 20 s each on 16 vCPUs.", "r²SCAN+rVV10 relaxation, 4 runs (56 atoms): from 10 s (18 k-points, 6 steps) to 56 s (18 k-points, 14 steps) on 16 vCPUs, summing to 2.0 min.", "r²SCAN+rVV10 single point with band energies, 3 runs (56 atoms, 3×3×3 k-mesh): from 8 s (bands at 15 k-points) to 16 s (bands at 107 k-points) on 16 vCPUs (AMD EPYC), summing to 38 s.", "Together these used 52 vCPU-minutes."]}}